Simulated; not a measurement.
{"formula": "Li6Eu5Sn9", "space_group": "Cmcm", "property": "relaxed structure and formation energy", "method": {"name": "r²SCAN", "program": "dft", "known_error": "On alloys and other crystals with few anions or none in our tests, it missed measured formation enthalpies by 0.05 eV per atom and volumes by 1.5% on average. Its competing phases and elements may have used any of our builds. Put on one zero, their energies agreed within 0.13 meV per atom in nine of ten, but about one magnetic run in fifty ended in another state."}, "notes": ["A learned potential took the relaxation's first steps, and DFT finished it. No distortion of lower symmetry was looked for, except any that an order of spins or orbitals brings, so the crystal may be unstable against one.", "The hull is built from a list of measured and predicted phases of these elements, in the same method. Most of those were relaxed by a learned potential and then loosely by DFT, which in a few left the potential's cell as it was.", "The states at the Fermi level are averaged over about 0.1 eV.", "A label such as Li1 counts that element's sites, in the structure's order.", "Our list of phases has no other structure of this formula, so none was compared.", "So a metal's formation energy can be about 0.1 eV too high for each Sn atom, as our fit to measured intermetallics also finds, with a wide scatter. That changes its energy above the hull only where elemental Sn is a competing phase.", "r²SCAN can choose the wrong magnetic order in a metal."], "caution": "Some of these results are doubtful; see the notes after them.", "structure": {"cell": {"a": 4.796, "b": 28.866, "c": 15.04}, "sites": [["Li", "8f", 0, 0.099, 0.153], ["Li", "8f", 0, 0.1615, 0.5246], ["Li", "8f", 0, 0.2645, 0.0541], ["Eu", "4c", 0, 0.2006, 0.25], ["Eu", "4c", 0, 0.3422, 0.25], ["Eu", "4c", 0, 0.4914, 0.25], ["Eu", "8f", 0, 0.4326, 0.0062], ["Sn", "4c", 0, 0.6108, 0.25], ["Sn", "8f", 0, 0.0077, 0.0948], ["Sn", "8f", 0, 0.0886, 0.6538], ["Sn", "8f", 0, 0.2329, 0.6524], ["Sn", "8f", 0, 0.3296, 0.593]], "relaxed_in": "r²SCAN", "before_relaxation": {"source": "a measured one from the Crystallography Open Database", "space_group": "Cmcm", "cell": {"a": 4.827, "b": 28.949, "c": 15.006}, "sites": [["Li", "8f", 0, 0.0981, 0.1531], ["Li", "8f", 0, 0.1611, 0.5269], ["Li", "8f", 0, 0.2646, 0.0518], ["Eu", "4c", 0, 0.2003, 0.25], ["Eu", "4c", 0, 0.3424, 0.25], ["Eu", "4c", 0, 0.4917, 0.25], ["Eu", "8f", 0, 0.4322, 0.0051], ["Sn", "4c", 0, 0.6119, 0.25], ["Sn", "8f", 0, 0.0072, 0.0945], ["Sn", "8f", 0, 0.0877, 0.6541], ["Sn", "8f", 0, 0.2331, 0.6528], ["Sn", "8f", 0, 0.3288, 0.5934]]}}, "values": {"formation_energy_eV_per_atom": -0.624, "energy_above_hull_meV_per_atom": 0, "cohesive_energy_eV_per_atom": 3.11, "band_gap_eV": 0.0, "states_at_fermi_level_per_eV_per_atom": 0.34, "unenhanced_sommerfeld_coefficient_mJ_per_K2_per_mol_of_atoms": 0.81, "density_g_per_cm3": 5.96, "volume_Å3_per_atom": 26.03, "magnetic_order": "ferrimagnetic", "kind_of_order_is_decided_in_this_method": false, "net_moment_μB_per_formula_unit": 7.35, "formation_energy_with_spin_orbit_eV_per_atom": -0.628, "band_gap_with_spin_orbit_eV": 0.0, "states_at_fermi_level_with_spin_orbit_per_eV_per_atom": null, "dimensions_of_bonding": 3, "is_polar": false, "nearest_neighbours_Å": {"Li–Sn": 2.78, "Li–Eu": 3.28, "Eu–Sn": 3.32}, "neighbours": {"Li1": "5 Sn (1 at 2.78, 2 at 2.83 and 2 at 3.29 Å), 2 Li at 2.92 and 3.22 Å and 3 Eu (1 at 3.28 and 2 at 3.51 Å)", "Li2": "4 Sn (1 at 2.82, 1 at 2.86 and 2 at 2.99 Å), 4 Li (1 at 3.20, 1 at 3.22 and 2 at 3.24 Å) and 2 Eu at 3.63 Å", "Li3": "4 Sn (2 at 2.82, 1 at 2.90 and 1 at 3.24 Å), 5 Li (2 at 3.02, 1 at 3.20 and 2 at 3.24 Å) and 2 Eu at 3.48 and 3.70 Å [2 more Sn at 3.67 Å]", "Eu1": "4 Li (2 at 3.28 and 2 at 3.48 Å), 10 Sn (4 at 3.40, 4 at 3.48 and 2 at 3.53 Å) and 1 Eu at 4.09 Å", "Eu2": "8 Sn (4 at 3.44 and 4 at 3.55 Å), 2 Li at 3.70 Å and 1 Eu at 4.09 Å", "Eu3": "9 Sn (4 at 3.38, 1 at 3.45 and 4 at 3.63 Å) and 2 Eu at 4.04 Å", "Eu4": "7 Sn (2 at 3.32, 3 at 3.33 and 2 at 3.50 Å), 4 Li (2 at 3.51 and 2 at 3.63 Å) and 2 Eu at 3.90 and 4.04 Å [1 more Sn at 4.05 Å]", "Sn1": "4 Li at 2.83 Å, 2 Sn at 2.92 Å and 3 Eu (1 at 3.45 and 2 at 3.53 Å) [2 more Eu at 4.05 Å]", "Sn2 and Sn3": "1 Li at 2.78 to 2.86 Å, 2 Sn at 2.89 to 2.92 Å and 6 Eu at 3.32 to 3.63 Å", "Sn4": "4 Li (3 at 2.82 and 1 at 3.24 Å), 2 Sn at 2.93 and 2.94 Å and 4 Eu (2 at 3.40 and 2 at 3.55 Å)", "Sn5": "5 Li (1 at 2.90, 2 at 2.99 and 2 at 3.29 Å), 2 Sn at 2.92 and 2.93 Å and 3 Eu (1 at 3.33 and 2 at 3.48 Å) [2 more Li at 3.67 Å]"}, "lowest_mixture_of_other_formulas": [{"formula": "LiEu2Sn3", "space_group": "Pnnm", "share_of_atoms": 0.675, "formation_energy_eV_per_atom": -0.677, "structure_is_by_analogy": true}, {"formula": "Li13Sn5", "space_group": "P-3m1", "share_of_atoms": 0.225, "formation_energy_eV_per_atom": -0.439, "structure_is_from": "the Materials Project"}, {"formula": "LiEuSn2", "space_group": "Pnma", "share_of_atoms": 0.1, "formation_energy_eV_per_atom": -0.61, "structure_is_by_analogy": true}], "energy_above_that_mixture_meV_per_atom": -8}, "measured": ["Measured at 293 K: a = 4.827 Å, b = 28.949 Å and c = 15.006 Å (Todorov and Sevov, Inorganic Chemistry, 2005; COD 4309295). The relaxed volume is 0.7% smaller. In the measured cell, the relaxed fractional coordinates put every atom within 0.04 Å of its measured place.", "Measured: volume 26.21 Å³/atom (293 K, diffraction)."], "notes_on_the_results": {"notes": ["The values with spin–orbit coupling rest on a further run, with no atom moved and the spins started along c. All the others leave it out. The states vary steeply with energy near the Fermi level, so their average can be far from the density at that level itself.", "The formation energy is relative to bcc Li, distorted bcc Eu (antiferromagnetic in r²SCAN) and grey Sn.", "The relaxed crystal is itself among the listed phases, one from the Materials Project, and the Materials Project or the COD lists a sample in its space group.", "The magnetic order is undecided, since the lowest states are too close to rank with confidence."]}, "run_times": {"relaxation_and_ground_state": ["The learned potential PET-OMat, first guess at the structure, which DFT may not use (40 atoms): 9 s on 4 vCPUs (Intel Xeon).", "r²SCAN single point, 79 runs (spin-polarised): from 36 s (40 atoms, 81 k-points, light settings) to 8.3 min (80 atoms, 72 k-points) on 16 vCPUs, summing to 2.1 h.", "r²SCAN relaxation (40 atoms, 40 k-points, spin-polarised, 6 steps): 98 s on 16 vCPUs (AMD EPYC).", "r²SCAN single point with band energies (40 atoms, 144 k-points, bands at 69 k-points, spin-polarised): 4.0 min on 16 vCPUs (Intel Xeon).", "r²SCAN single point with density of states (40 atoms, 20 k-points, 160-point k-mesh for the density of states, spin-polarised): 76 s on 16 vCPUs (AMD EPYC).", "r²SCAN+SOC single point with density of states (40 atoms, 20 k-points, 160-point k-mesh for the density of states): 4.9 min on 16 vCPUs (AMD EPYC).", "Together these used 37 vCPU-hours."]}}